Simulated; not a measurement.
{"formula": "C4H7CdN3O6S", "space_group": "P-1", "property": "relaxed structure and formation energy", "method": {"name": "r²SCAN+rVV10", "program": "dft", "known_error": "On molecular and organic crystals with hydrogen in our tests, none with a Hubbard U, it put 14 formation energies 0.1 eV per atom below their measured enthalpies, and made volumes 5% too small, on average. Its competing phases and elements may have used any of our builds. Put on one zero, their energies agreed within 0.13 meV per atom in nine of ten, but about one magnetic run in fifty ended in another state."}, "notes": ["The hull is built from a list of measured and predicted phases of these elements, in the same method. Most of those were relaxed by a learned potential and then loosely by DFT, which in a few left the potential's cell as it was.", "The formation energy leaves out zero-point energy, which matters with so much hydrogen, and in our tests those of compounds rich in N–H bonds lay 0.06 to 0.19 eV per atom below their measured enthalpies.", "An organic compound can lie far above the hull and still keep, since its bonds change only over high barriers.", "The groups are judged by their atoms' distances, and leave out bonds to metals.", "A label such as C1 counts that element's sites, in the structure's order.", "The formation energy is relative to hcp Cd, graphite, O₂ molecules, N₂ molecules, H₂ molecules and orthorhombic S₈.", "Our list of phases has no other structure of this formula, so none was compared.", "The gap in r²SCAN+rVV10 is typically 20 to 30% too narrow, by our tests."], "values": {"formation_energy_eV_per_atom": -0.727, "energy_above_hull_meV_per_atom": 136, "cohesive_energy_eV_per_atom": 4.5, "band_gap_eV": 3.24, "gap_is_direct": false, "least_direct_gap_eV": 3.32, "density_g_per_cm3": 2.47, "volume_Å3_per_atom": 10.32, "magnetic_order": "none", "covalent_groups_of_non_metals_per_formula_unit": {"C2O4": 1, "C2H3N3S": 1, "H2O": 2}, "dimensions_of_bonding": 2, "is_polar": false, "nearest_neighbours_Å": {"O–H": 0.97, "N–H": 1.04, "C–H": 1.08, "C–O": 1.25, "C–N": 1.31, "C–S": 1.7, "Cd–O": 2.31}, "neighbours": {"Cd": "6 O at 2.31 to 2.45 Å and 1 S at 2.57 Å", "C1 and C4": "2 O at 1.25 to 1.26 Å (125 to 126° apart) and 1 C at 1.55 to 1.56 Å", "C2": "1 H at 1.08 Å and 2 N at 1.31 and 1.36 Å (N–C–N 112°)", "C3": "2 N at 1.34 and 1.36 Å (105° apart) and 1 S at 1.70 Å", "O1, O2 and O6": "1 C at 1.25 to 1.26 Å and 1 Cd at 2.31 to 2.44 Å (C–O–Cd 115 to 118°)", "O3": "1 C at 1.26 Å and 2 Cd at 2.36 and 2.45 Å", "O4": "2 H at 0.97 and 0.99 Å (106° apart) and 1 Cd at 2.38 Å", "O5": "2 H at 0.97 Å (109° apart)", "N1": "1 C at 1.31 Å and 1 N at 1.36 Å (C–N–N 104°)", "N2": "1 H at 1.06 Å and 2 C at 1.36 Å (C–N–C 107°)", "N3": "1 H at 1.04 Å, 1 C at 1.34 Å and 1 N at 1.36 Å (C–N–N 112°)", "H1": "1 C at 1.08 Å", "H2": "1 O at 0.97 Å, facing 1 O at 1.82 Å (O–H···O 173°)", "H3": "1 O at 0.97 Å, facing 1 N at 2.07 Å (O–H···N 175°)", "H4": "1 O at 0.97 Å, facing 1 O at 2.02 Å (O–H···O 146°)", "H5 and H6": "1 N at 1.04 to 1.06 Å, facing 1 O at 1.59 to 1.66 Å (N–H···O 172°)", "H7": "1 O at 0.99 Å, facing 1 O at 1.71 Å (O–H···O 164°)", "S": "1 C at 1.70 Å and 1 Cd at 2.57 Å (C–S–Cd 101°)"}, "shortest_distances_of_other_pairs_Å": {"Cd–Cd": 3.9}, "lowest_mixture_of_other_formulas": [{"formula": "NH4HCO3", "space_group": "Pccn", "share_of_atoms": 0.455, "formation_energy_eV_per_atom": -0.965, "structure_is_from": "the Materials Project"}, {"formula": "C3H3O3N3", "space_group": "C2/c", "share_of_atoms": 0.364, "formation_energy_eV_per_atom": -0.711, "structure_is_from": "the Materials Project"}, {"formula": "CdS", "space_group": "P6_3mc", "share_of_atoms": 0.091, "formation_energy_eV_per_atom": -0.786, "structure_is_from": "the Materials Project"}, {"formula": "CO2", "space_group": "Pa-3", "share_of_atoms": 0.068, "formation_energy_eV_per_atom": -1.384, "structure_is_from": "the Materials Project"}, {"formula": "C", "share_of_atoms": 0.023}], "energy_above_that_mixture_meV_per_atom": 136}, "measured": ["Measured at 298 K: a = 6.124 Å, b = 8.494 Å, c = 10.224 Å, α = 67.94°, β = 80.46° and γ = 77.48° (Liang et al., Acta Crystallographica C, 2014; COD 2019380). The relaxed volume is 5.2% smaller. In the measured cell, the relaxed fractional coordinates put every atom but H within 0.16 Å of its measured place, and every H within 0.26 Å. A measured place of H is often rough, above all where it was found with X-rays, which hardly see H and put it too near the atom that it is bonded to.", "Measured: volume 10.89 Å³/atom (298 K, diffraction)."], "structure": {"cell": {"a": 6.135, "b": 8.382, "c": 9.814, "alpha": 66.99, "beta": 83.76, "gamma": 77.98}, "sites": [["Cd", "2i", 0.054, 0.2307, 0.3614], ["C", "2i", 0.0616, 0.5604, 0.4322], ["C", "2i", 0.2516, 0.1056, 0.813], ["C", "2i", 0.3993, 0.0261, 0.1697], ["C", "2i", 0.4347, 0.9252, 0.5473], ["O", "2i", 0.0999, 0.6986, 0.4399], ["O", "2i", 0.1141, 0.5145, 0.3248], ["O", "2i", 0.2253, 0.9607, 0.5387], ["O", "2i", 0.255, 0.575, 0.7784], ["O", "2i", 0.3164, 0.6283, 0.0429], ["O", "2i", 0.4527, 0.2183, 0.3748], ["N", "2i", 0.3626, 0.2295, 0.7313], ["N", "2i", 0.3891, 0.9486, 0.8751], ["N", "2i", 0.4205, 0.8548, 0.2562], ["H", "2i", 0.0731, 0.1241, 0.8289], ["H", "2i", 0.2346, 0.5888, 0.1372], ["H", "2i", 0.2835, 0.4612, 0.7686], ["H", "2i", 0.2891, 0.5643, 0.9842], ["H", "2i", 0.2939, 0.7908, 0.3198], ["H", "2i", 0.3462, 0.8255, 0.9436], ["H", "2i", 0.383, 0.6322, 0.7287], ["S", "2i", 0.1587, 0.176, 0.1206]], "relaxed_in": "r²SCAN+rVV10", "before_relaxation": {"source": "a measured one from the Crystallography Open Database", "space_group": "P-1", "cell": {"a": 6.124, "b": 8.494, "c": 10.224, "alpha": 67.94, "beta": 80.46, "gamma": 77.48}, "sites": [["Cd", "2i", 0.061, 0.227, 0.3694], ["C", "2i", 0.0652, 0.558, 0.4335], ["C", "2i", 0.2431, 0.1046, 0.8208], ["C", "2i", 0.4083, 0.0249, 0.1733], ["C", "2i", 0.4311, 0.9276, 0.545], ["O", "2i", 0.0964, 0.6982, 0.4376], ["O", "2i", 0.1294, 0.5062, 0.3328], ["O", "2i", 0.2238, 0.9587, 0.5331], ["O", "2i", 0.2415, 0.5799, 0.766], ["O", "2i", 0.2909, 0.6351, 0.0417], ["O", "2i", 0.4613, 0.2098, 0.3777], ["N", "2i", 0.3552, 0.2239, 0.7398], ["N", "2i", 0.3784, 0.9532, 0.8753], ["N", "2i", 0.426, 0.8591, 0.2547], ["H", "2i", 0.0876, 0.1215, 0.8391], ["H", "2i", 0.237, 0.589, 0.1253], ["H", "2i", 0.257, 0.477, 0.771], ["H", "2i", 0.27, 0.576, 0.996], ["H", "2i", 0.313, 0.8096, 0.2989], ["H", "2i", 0.3359, 0.8585, 0.9316], ["H", "2i", 0.364, 0.613, 0.727], ["S", "2i", 0.1689, 0.1726, 0.1349]]}}, "notes_on_the_results": {"notes": ["DFT reaches this structure both by itself and after a learned potential has taken the relaxation's first steps. No distortion of lower symmetry was looked for, except any that an order of spins or orbitals brings, so the crystal may be unstable against one.", "Its volume ends 5% smaller than in the measured structure from which it began. The calculation leaves out thermal and zero-point expansion.", "Through its 6 O and 1 S, Cd shares an edge with 1 Cd. That count leaves out C and N.", "The strongest bonds, judged by their lengths, form layers and separate H₂O groups, and the shortest contact between those is O–H at 1.59 Å. Between atoms other than H it is O–N at 2.65 Å.", "The relaxed crystal is itself among the listed phases, and the Materials Project or the COD lists a sample in its space group.", "No moments survive from a start with parallel spins.", "The band gap is indirect, from the zone-boundary point k = (0.5, 0.5, 0.5) to Γ. The least direct gap lies at the zone-boundary point k = (0.5, 0.5, 0.5). Here k is in the reciprocal axes of the conventional cell."]}, "run_times": {"relaxation_and_ground_state": ["The learned potential PET-MAD, first guess at the structure, which DFT may not use (44 atoms): 34 s on 4 vCPUs (AMD EPYC).", "r²SCAN+rVV10 single point, 2 runs (44 atoms, 24 k-points, spin-polarised): 13 to 21 s each on 16 vCPUs (AMD EPYC).", "r²SCAN+rVV10 relaxation, 4 runs (44 atoms): from 9 s (18 k-points, 5 steps) to 37 s (24 k-points, 13 steps) on 16 vCPUs (AMD EPYC), summing to 88 s.", "r²SCAN+rVV10 single point with band energies, 2 runs (44 atoms, 24 k-points): 17 s (bands at 90 k-points) and 19 s (bands at 52 k-points) on 16 vCPUs (AMD EPYC).", "Together these used 44 vCPU-minutes."]}}